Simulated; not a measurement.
{"formula": "LiBr·H2O", "space_group": "Cmcm", "property": "lattice thermal conductivity", "of": {"temperature_K": 600}, "method": {"name": "the phonons' Boltzmann equation with three-phonon, four-phonon and isotope scattering, and wave-like tunnelling between branches, on forces from r²SCAN", "program": "The DFT code, phono3py 4.13 and FourPhonon 1.3, with our own scripts for the force constants", "known_error": "In our tests near 300 K, some in PBEsol, crystals that were too anharmonic for this method or had imaginary modes came out at 0.3 to 4 times the measured value."}, "notes": ["Wavevectors q are in the reciprocal axes of the conventional cell.", "The remaining notes are on the crystal's structure and ground state.", "The gap in r²SCAN is typically 20 to 30% too narrow, by our tests."], "caution": "Some of these results are doubtful; see the notes after them.", "structure": {"cell": {"a": 8.062, "b": 7.97, "c": 7.898}, "sites": [["Li", "4a", 0, 0, 0], ["Li", "4c", 0, 0.3068, 0.25], ["O", "8f", 0, 0.2573, -0.0013], ["H", "16h", 0.0946, 0.3056, 0.5614], ["Br", "8g", 0.2432, 0.0258, 0.25]], "relaxed_in": "r²SCAN", "starting_structure": "a measured one from the Crystallography Open Database"}, "values": {"conductivity_W_per_m_K": null}, "ground_state": {"method": "r²SCAN", "program": "dft", "energy_above_hull_meV_per_atom": 0, "magnetic_order": "none"}, "notes_on_the_results": {"notes": ["The conductivity isn't settled, since in displacements as large as thermal motion's at 600 K the cubic forces are 32.5% of the harmonic ones, and we trust force constants of the lattice at rest only up to 30%. The fitted force constants give no imaginary phonon.", "Its phonons' widths are on average 61.7% of their frequencies, counting none as over 100%, where we trust this perturbation theory only up to 8%. Without four-phonon scattering, whose calculated rates are unsure once they are so high, the mean width would be 15.7%. The solution itself came to 1.89 W/(m K), as a mean over directions. That and the figures below may be far off, and count as no values. In our tests, crystals that were too anharmonic mostly came out at 0.4 to 0.9 times their measured conductivities, but CuI at 4 times. The force constants were fitted to the forces in 70 randomly displaced supercells, with Born charges found by perturbation theory with r²SCAN.", "By direction, the solution came to 3.09 W/(m K) along a, 1.11 along b and 1.48 along c.", "The heat capacity is 2.54 MJ/(m³ K). In displacements as large as classical thermal motion's, the cubic forces are 32% of the harmonic ones. The strongest bonds set that figure, which says little of a loosely held atom. Over all the modes, most of which carry little heat, the phonons' widths are on average 61.7% of their frequencies, and would be 15.7% without four-phonon scattering. Four-phonon collisions make 47% of the scattering of those that carry the heat.", "Half of the heat is carried by phonons below 42 cm⁻¹, and nine tenths below 92, in a spectrum that reaches 3568 and whose widest gap runs from 1673 to 3495. Half is carried by free paths of over 3.3 nm, in modes that hold 0.55% of the heat capacity. Half is carried by phonons that are faster than 2.1 km/s, and half by those that live longer than 1.4 ps. These medians follow whichever modes still carry the heat, so more scattering can raise them. Those figures are of the mean over directions. In the worst one, half of the heat is carried by modes that hold 0.29% of the heat capacity, and the carriers' velocities have a median component that way of 1.6 km/s, and their lifetimes a median of 1.5 ps. In the best, those are 0.38%, 1.6 km/s and 1.1 ps.", "By frequency, 46% of the heat is carried below 40 cm⁻¹, and from there, in steps of 20 cm⁻¹, the shares are 31, 10, 5, 1, 0, 0, 1 and 1%, with 5% above 200. By branch, counted from the lowest at each wavevector, the first 6 carry 20, 30, 28, 2, 4 and 2%, and the other 54 together 14%.", "These are the 8 modes with the largest shares of the heat on this mesh of 250 wavevectors, each with its number of equivalent wavevectors, its frequency, speed and lifetime, and their joint share: branch 3 at q = (0, 0, 1/5), ×2, 35 cm⁻¹, 3.9 km/s, 5.2 ps, 8.7%; branch 3 at q = (0, 1/5, 1/5), ×4, 47 cm⁻¹, 3.6 km/s, 2.6 ps, 6.1%; branch 2 at q = (1/5, 0, 1/5), ×4, 28 cm⁻¹, 2.2 km/s, 4.3 ps, 3.8%; branch 2 at q = (0, 0, 1/5), ×2, 20 cm⁻¹, 2.3 km/s, 6.2 ps, 3.6%; branch 1 at q = (1/5, 1/5, 0), ×4, 27 cm⁻¹, 2.1 km/s, 3.6 ps, 3.0%; branch 2 at q = (1/5, 1/5, 1/5), ×8, 33 cm⁻¹, 2.1 km/s, 1.9 ps, 3.0%; branch 2 at q = (0, 1/5, 0), ×2, 20 cm⁻¹, 2.3 km/s, 4.6 ps, 2.7%; branch 3 at q = (1/5, 0, 1/5), ×4, 47 cm⁻¹, 3.6 km/s, 1.1 ps, 2.7%. The modes nearest Γ also stand for the longer waves that the mesh misses, so their shares, and those of the lowest frequencies, depend on the mesh. The four-phonon rates are sampled at random, so the lifetime and share of a mode that is scattered mostly that way can be far off.", "It would be 17% higher without four-phonon scattering, the same with one isotope of each element, and the same by relaxation times. Tunnelling between modes gives 88% of it, or 1.7 W/(m K), which is left out of the shares of the heat above. Our own correction for the longest sound waves, which phono3py's mesh samples poorly, gives 2% of the conductivity. In grains of 100 nm, whose walls scatter every phonon, it is 1.88 W/(m K), or 99% as much. That includes 1.7 W/(m K) of tunnelling, which was calculated again with the walls' scattering added to the modes' widths. Of the heat in those grains, tunnelling aside, half is carried below 43 cm⁻¹ and nine tenths below 93, and the lowest three branches carry 77%. With tunnelling, the conductivity within such a grain is 3.08 W/(m K) along a, 1.10 along b and 1.45 along c. Tunnelling isn't calculated again for the mean values without four-phonon scattering and with one isotope of each element, but is held at 1.7 W/(m K).", "By the fitted force constants, the lowest optical mode at Γ is 62 cm⁻¹, moving the atoms mostly along c, with 99% of its kinetic energy on Br; and the lowest mode of the waves that double the cell, at q = (0, 0, 1/2), is 47 cm⁻¹, moving the atoms mostly along b, with 86% of its kinetic energy on Br. A mode can be low because its atoms are heavy, so these shares needn't show which atom is held most loosely.", "At 600 K its phonons are strongly damped. Heat then also shifts their frequencies, which is left out, and can change the value by a third or more. The widths and the four-phonon share may be too high, and the conductivity too low, since the crystal has stiff bonds, with phonons up to 3568 cm⁻¹, and where such bonds swing, as in a molecular ion, this method can overstate four-phonon scattering. Hydrogen's zero-point motion is large, and its effect on the force constants is left out. In our test, r²SCAN gave LiH 1.5 times its measured conductivity, and NaH 3 times a pressed pellet's.", "A separate calculation of its harmonic spectrum, by frozen waves, found no imaginary mode at its own wavevectors."]}, "run_times": {"this_property": ["Drawing of randomly displaced supercells: 2 s on 4 vCPUs (Intel Xeon).", "r²SCAN single point, 74 runs: from 4 s (80 atoms, 4 k-points) to 11 s (100 atoms, 9 k-points) on 16 vCPUs (AMD EPYC), summing to 9.3 min.", "r²SCAN DFPT permittivity and Born charges with their ground state (20 atoms, 32 k-points, further k-points of its own for the field's response): 12 s on 16 vCPUs (AMD EPYC).", "phono3py and FourPhonon, phonon Boltzmann transport with three-phonon scattering and randomly sampled four-phonon processes, after a fit of force constants to given forces (20 atoms, 250 three-phonon q-points): 4.7 min on 16 vCPUs (AMD EPYC).", "Together these used 3.8 vCPU-hours."]}}